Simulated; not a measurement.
{"formula": "Ra2CeUO6", "space_group": "Fm-3m", "property": "refractive index and optical absorption", "method": {"name": "r²SCAN+U by independent particles, moved to HSE06's gap, without excitons, local fields, phonons or spin–orbit coupling", "program": "dft", "known_error": "We have no test on magnets, and in our tests on 54 other crystals with direct gaps over 1.2 eV, it missed the refractive index measured below the gap by 3% on average."}, "notes": ["Spin–orbit coupling, which is left out, splits a partly filled f shell, and may change the gap and this spectrum markedly.", "The onsets share the error of HSE06's gap. We have no test on such magnets, and in our tests on four magnetic dioxides of actinides HSE06 missed the measured gap by 0.3 eV on average.", "The remaining notes are on the crystal's structure and ground state.", "Nearly all the compounds of Ra from which the hull is built are copies of like elements' compounds, so a missing competing phase is likelier than usual.", "The ground state's moments on uranium are the spins alone, without the orbital moments that spin–orbit coupling brings. The real moments on uranium, and their order, may be quite different, or they may vanish.", "In our tests on UO₂, CeO₂ and CeF₃, the gap in r²SCAN+U was about 1 to 3 eV too narrow (against the measured gaps in Chen and Kaltsoyannis, J. Phys. Chem. C 126, 11426, 2022; Lukens et al., Chemical Science, 2023; and Itoh et al., Journal of Luminescence, 2009).", "With spin–orbit coupling a gap in r²SCAN+U is usually too narrow, so it needn't be nearer the real one than the gap without.", "r²SCAN+U can choose the wrong magnetic order, or give one to a crystal that really has none."], "caution": "Some of these results are doubtful; see the notes after them.", "values": {"refractive_index_at_long_wavelengths": 1.97, "electronic_permittivity": 3.9, "refractive_index_at_589_nm": 2.01, "abbe_number": null, "onset_of_direct_absorption_at_1_per_μm_eV": 3.24, "onset_above_band_gap_eV": 0.58, "onset_of_direct_absorption_at_10_per_μm_eV": 6.31, "direct_absorption_at_589_nm_per_μm": 0, "efficiency_of_an_ideal_solar_cell_0.5_μm_thick_by_direct_absorption_percent": 2.4}, "structure": {"cell": {"a": 9.004}, "sites": [["Ra", "8c", 0.25, 0.25, 0.25], ["Ce", "4a", 0, 0, 0], ["U", "4b", 0.5, 0.5, 0.5], ["O", "24e", 0.261, 0, 0]], "relaxed_in": "r²SCAN+U (U = 1 eV on Ce and 1 eV on uranium)", "starting_structure": "a guess, made by putting other elements into another crystal's structure, with its cell estimated from like compounds, by learned potentials and a fit to DFT's volumes"}, "ground_state": {"method": "r²SCAN+U", "program": "dft", "energy_above_hull_meV_per_atom": 0, "magnetic_order": "ferrimagnetic"}, "notes_on_the_results": {"notes": ["Every transition is moved up by 1.56 eV, which makes the least direct gap 2.72 eV, as in HSE06. The band gap in HSE06 is 2.67 eV, and without a phonon or the flip of a spin nothing is absorbed between the two.", "The transition across r²SCAN+U's least direct gap, at L, is forbidden or nearly so: its Kane energy 2|p|²/m is under 0.01 eV. No transition at that point up to 3.0 eV higher has a mean Kane energy of 1 eV.", "Direct absorption that is under 1 per μm, but can still matter in a thick piece, begins at the least direct gap of 2.72 eV.", "Up to 10 eV, the mean ε₂, smoothed by 0.1 eV, has peaks of 0.25 at 5.1 eV, 4.3 at 6.6 eV, 3.9 at 7.5 eV and 7.5 at 8.8 eV.", "The index rises by 0.0306 from 656 to 486 nm, for an Abbe number of 33.1, which doesn't count, since the crystal absorbs at or near those wavelengths.", "Sunlight (AM1.5G) offers 4.3 mA/cm² above the band gap of 2.67 eV, of which a film 500 nm thick on a mirror, with no reflection at its front, absorbs 1.1 by direct transitions. With only the radiative loss of a perfect absorber with that gap, a film's efficiency would be 2.4%. That is as uncertain as the absorption near the edge.", "The shift exceeds the gap that it corrects, so the strength of the absorption near the edge is uncertain. Where that absorption is strong, the index is uncertain too, even at long wavelengths. In a magnet one shift for all transitions is crude, and those within an ion's own shell, which colour many such crystals, are missing. With uranium, spin–orbit coupling could lower the edge by anything from almost nothing to about 1.2 eV, and no value from this spectrum is corrected for that. If p, d or f levels of uranium form a band edge, spin–orbit coupling mixes them, which can brighten a weak or forbidden transition, though not one that parity forbids. r²SCAN+U misplaces the f levels of Ce and uranium, so the transitions from or to them are unreliable."]}, "run_times": {"this_property": ["HSE06 single point, 2 runs (10 atoms, 4×4×4 k-mesh, spin-polarised): 87 s to 1.9 min each on 16 vCPUs (Intel Xeon).", "PBEsol+U single point, 2 runs (10 atoms, 16 k-points, spin-polarised): 10 to 13 s each on 4 vCPUs (Intel Xeon).", "PBEsol+U search for the lowest filling of the orbitals (10 atoms, 16 k-points, spin-polarised, light settings): 17 s on 4 vCPUs (Intel Xeon).", "r²SCAN+U single point with independent-particle optics, 2 runs (10 atoms, 6×6×6 k-mesh, spin-polarised): 34 s (1 k-point for the optics, 49 empty bands) and 4.8 min (71 empty bands, k·p interpolation between the k-points) on 4 vCPUs (Intel Xeon).", "Together these used 77 vCPU-minutes."]}}